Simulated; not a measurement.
{"formula": "RbCoFe2Cl8", "space_group": "P-1", "property": "relaxed structure and formation energy", "method": {"name": "r²SCAN+U+rVV10 (U = 2.3 eV on Co and 2.5 eV on Fe)", "program": "dft", "known_error": "On oxides and halides with a U in our tests, it missed measured formation enthalpies by 0.03 eV per atom and volumes by 2% on average. Its competing phases and elements may have used any of our builds. Put on one zero, their energies agreed within 0.13 meV per atom in nine of ten, but about one magnetic run in fifty ended in another state."}, "notes": ["A learned potential took the relaxation's first steps, and DFT finished it. No distortion of lower symmetry was looked for, except any that an order of spins or orbitals brings, so the crystal may be unstable against one.", "The hull is built from a list of measured and predicted phases of these elements, in the same method. Most of those were relaxed by a learned potential and then loosely by DFT, which in a few left the potential's cell as it was.", "The energies of the metals with a U, and of O₂, F₂ and Cl₂, each have a shift that is fitted to measured formation enthalpies.", "The states at the Fermi level are averaged over about 0.1 eV.", "A label such as Cl1 counts that element's sites, in the structure's order.", "The crystal's structure is within 0.1 Å of space group C2/m.", "The formation energy is relative to bcc Rb, Co's fitted energy, Fe's fitted energy and Cl₂'s fitted energy.", "Our list of phases has no other structure of this formula, so none was compared.", "r²SCAN+U+rVV10 can choose the wrong magnetic order, or give one to a crystal that really has none.", "With a U, an order of the d orbitals can distort a crystal far more than it really does."], "caution": "Some of these results are doubtful; see the notes after them.", "values": {"formation_energy_eV_per_atom": -1.235, "energy_above_hull_meV_per_atom": 86, "band_gap_eV": 0.0, "states_at_fermi_level_per_eV_per_atom": 0.62, "unenhanced_sommerfeld_coefficient_mJ_per_K2_per_mol_of_atoms": 1.46, "density_g_per_cm3": 2.85, "volume_Å3_per_atom": 26.21, "magnetic_order": "ferrimagnetic", "kind_of_order_is_decided_in_this_method": false, "net_moment_μB_per_formula_unit": 6.0, "dimensions_of_bonding": 3, "is_polar": false, "nearest_neighbours_Å": {"Fe–Cl": 2.22, "Co–Cl": 2.4, "Rb–Cl": 3.29}, "neighbours": {"Rb": "10 Cl (6 at 3.29 to 3.42 and 4 at 3.89 to 3.96 Å) [2 more Cl at 4.73 Å]", "Co": "6 Cl (2 at 2.40 and 4 at 2.46 Å) [CoCl₆ octahedron]", "Fe": "4 Cl (1 at 2.22, 1 at 2.27 and 2 at 2.29 Å) [FeCl₄ tetrahedron, angles 102 to 118°]", "Cl1 and Cl3": "1 Fe at 2.29 Å, 1 Co at 2.46 Å (Fe–Cl–Co 124°) and 1 Rb at 3.29 Å", "Cl2": "1 Fe at 2.27 Å and 1 Co at 2.40 Å (Fe–Cl–Co 122°)", "Cl4": "1 Fe at 2.22 Å and 3 Rb (1 at 3.42, 1 at 3.89 and 1 at 3.96 Å)"}, "lowest_mixture_of_other_formulas": [{"formula": "Rb3Fe2Cl9", "space_group": "P-3m1", "share_of_atoms": 0.389, "formation_energy_eV_per_atom": -1.632, "structure_is_from": "our own calculations"}, {"formula": "CoCl2", "space_group": "R-3m", "share_of_atoms": 0.25, "formation_energy_eV_per_atom": -1.06, "structure_is_from": "the Materials Project"}, {"formula": "FeCl2", "space_group": "C2/m", "share_of_atoms": 0.25, "formation_energy_eV_per_atom": -1.217, "structure_is_from": "the Materials Project"}, {"formula": "FeCl3", "space_group": "R-3", "share_of_atoms": 0.111, "formation_energy_eV_per_atom": -1.054, "structure_is_from": "the Materials Project"}], "energy_above_that_mixture_meV_per_atom": 86}, "structure": {"cell": {"a": 6.111, "b": 6.157, "c": 9.09, "alpha": 81.9, "beta": 81.6, "gamma": 69.06}, "sites": [["Rb", "1a", 0, 0, 0], ["Co", "1b", 0, 0, 0.5], ["Fe", "2i", 0.3926, 0.3929, 0.2909], ["Cl", "2i", 0.2103, 0.7222, 0.6982], ["Cl", "2i", 0.2372, 0.2374, 0.5034], ["Cl", "2i", 0.276, 0.7875, 0.3008], ["Cl", "2i", 0.3235, 0.3166, 0.0743]], "relaxed_in": "r²SCAN+U+rVV10 (U = 2.3 eV on Co and 2.5 eV on Fe)", "before_relaxation": {"source": "a calculated one from the Alexandria database", "space_group": "C2/m", "cell": {"a": 10.46, "b": 7.05, "c": 9.474, "beta": 96.58}, "sites": [["Rb", "2a", 0, 0, 0], ["Co", "2c", 0, 0, 0.5], ["Fe", "4i", 0.3808, 0, 0.7], ["Cl", "4i", 0.2301, 0, 0.5136], ["Cl", "4i", 0.3135, 0, 0.9128], ["Cl", "8j", 0.0108, 0.2429, 0.6896]]}}, "notes_on_the_results": {"notes": ["The crystal's relaxation began in space group C2/m with 12 atoms in the primitive cell, and didn't keep that symmetry.", "Through its 6 Cl, Co shares corners with 6 Fe. Through its 4 Cl, Fe shares corners with 3 Co. That count leaves out Rb.", "The magnetic order is undecided, since the lowest states are too close to rank with confidence.", "Occupations of the d shells' natural orbitals, out of 1 for each spin, with U = 2.3 eV on Co and 2.5 eV on Fe: Co, majority 1.00 × 3, 0.99 × 2 and minority 1.00, 0.99, 0.15, 0.13, 0.04; Fe, majority 1.00 × 4, 0.99 and minority 0.62, 0.15 × 2, 0.13, 0.07.", "The electrons with a U may settle in several states, and this is the lowest that a search found in this cell. The orbitals with a U have less symmetry than the starting structure, and the atoms were free to follow.", "Its Fermi level lies about 0.2 eV above a gap of about 1.2 eV, with 1 electron between them for every 12 atoms, and about 0.2 eV below a gap of about 1.5 eV, with 1 hole between them for every 12 atoms.", "The crystal comes out as a metal with its U, which suits insulators: a U favours moments, and an order of charges or orbitals that would open a gap can be missed."]}, "run_times": {"relaxation_and_ground_state": ["The learned potential PET-OMat, first guess at the structure, which DFT may not use (12 atoms): 9 s on 4 vCPUs (Intel Xeon).", "r²SCAN+U+rVV10 single point, 4 runs (12 atoms, spin-polarised): from 25 s (18 k-points, light settings) to 59 s (30 k-points) on 4 vCPUs (Intel Xeon), summing to 2.5 min.", "r²SCAN+U+rVV10 single point, 27 runs: from 11 s (12 atoms, 32 k-points, spin-polarised) to 52 s (24 atoms, 48 k-points, spin-polarised, light settings) on 16 vCPUs (Intel Xeon), summing to 14 min.", "r²SCAN+U+rVV10 search for the lowest filling of the orbitals, 3 runs (12 atoms, spin-polarised, light settings): from 95 s (12 k-points) to 18 min (9 k-points) on 4 vCPUs (Intel Xeon), summing to 26 min.", "r²SCAN+U+rVV10 relaxation, 8 runs (spin-polarised): from 68 s (12 atoms, 140 k-points, 3 steps) to 2.9 min (24 atoms, 72 k-points, 6 steps) on 16 vCPUs (Intel Xeon), summing to 16 min.", "r²SCAN+U+rVV10 single point, 2 runs (12 atoms, spin-polarised, light settings): 6.1 min (100 k-points) and 6.4 min (96 k-points) on 16 vCPUs (Intel Xeon).", "r²SCAN+U+rVV10 single point with band energies, 2 runs (12 atoms, 320 k-points, spin-polarised): 57 s (bands at 9 k-points) and 70 s (bands at 379 k-points) on 16 vCPUs (Intel Xeon).", "Together these used 14 vCPU-hours."]}}